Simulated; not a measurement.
{"formula": "RbIn5Br6", "space_group": "C2/m", "property": "relaxed structure and formation energy", "method": {"name": "r²SCAN+rVV10", "program": "dft"}, "notes": ["A learned potential took the relaxation's first steps, and DFT finished it. No distortion of lower symmetry was looked for, except any that an order of spins or orbitals brings, so the crystal may be unstable against one.", "The hull is built from a list of measured and predicted phases of these elements, in the same method. Most of those were relaxed by a learned potential and then loosely by DFT, which in a few left the potential's cell as it was.", "A label such as In1 counts that element's sites, in the structure's order.", "The formation energy is relative to bcc Rb, fcc In and solid Br₂.", "Our list of phases has no other structure of this formula, so none was compared.", "The gap of a halide in r²SCAN+rVV10 is typically 25 to 35% too narrow, by our tests."], "values": {"formation_energy_eV_per_atom": -0.881, "energy_above_hull_meV_per_atom": 72, "cohesive_energy_eV_per_atom": 2.79, "band_gap_eV": 1.72, "gap_is_direct": false, "least_direct_gap_eV": 1.77, "density_g_per_cm3": 4.38, "volume_Å3_per_atom": 35.96, "magnetic_order": "none", "dimensions_of_bonding": 3, "is_polar": false, "nearest_neighbours_Å": {"In–Br": 3.21, "Rb–Br": 3.34}, "neighbours": {"Rb": "6 Br (2 at 3.34 and 4 at 3.41 Å) [RbBr₆ octahedron, angles 87 to 93°]", "In1": "6 Br (4 at 3.27 and 2 at 3.28 Å) [InBr₆ octahedron]", "In2": "6 Br (2 at 3.21, 2 at 3.31 and 2 at 3.32 Å) [InBr₆ octahedron, angles 87 to 97°]", "In3": "6 Br (2 at 3.23, 2 at 3.30 and 2 at 3.38 Å) [InBr₆ octahedron, angles 87 to 97°]", "Br1": "5 In (2 at 3.21, 1 at 3.28 and 2 at 3.38 Å) and 1 Rb at 3.34 Å", "Br2": "5 In at 3.23 to 3.32 Å and 1 Rb at 3.41 Å"}, "lowest_mixture_of_other_formulas": [{"formula": "InBr", "space_group": "Cmcm", "share_of_atoms": 0.5, "formation_energy_eV_per_atom": -0.741, "structure_is_from": "the Materials Project"}, {"formula": "RbInBr3", "space_group": "P-3", "share_of_atoms": 0.417, "formation_energy_eV_per_atom": -1.4, "structure_is_by_analogy": true}, {"formula": "In", "share_of_atoms": 0.083}], "energy_above_that_mixture_meV_per_atom": 72}, "structure": {"cell": {"a": 8.134, "b": 13.74, "c": 8.142, "beta": 108.49}, "sites": [["Rb", "2a", 0, 0, 0], ["In", "2d", 0, 0.5, 0.5], ["In", "4g", 0, 0.3313, 0], ["In", "4h", 0, 0.1623, 0.5], ["Br", "4i", 0.2695, 0, 0.765], ["Br", "8j", 0.2398, 0.3294, 0.7386]], "relaxed_in": "r²SCAN+rVV10", "before_relaxation": {"source": "a calculated one from the Alexandria database", "space_group": "C2/m", "cell": {"a": 8.26, "b": 14.287, "c": 8.246, "beta": 109.45}, "sites": [["Rb", "2a", 0, 0, 0], ["In", "2d", 0, 0.5, 0.5], ["In", "4g", 0, 0.3335, 0], ["In", "4h", 0, 0.1655, 0.5], ["Br", "4i", 0.2603, 0, 0.7529], ["Br", "8j", 0.2439, 0.3296, 0.7444]]}}, "notes_on_the_results": {"notes": ["Through their 6 Br, In1 and In3 each share edges with 10 In, and corners with 4 In (In–Br–In 175 to 176°). Through its 6 Br, In2 shares edges with 9 In, and corners with 6 In (In–Br–In 175 to 176°). That count leaves out Rb.", "No moments survive from a start with parallel spins.", "The band gap is indirect, from Γ to the zone-boundary point k = (0, 1, 0). The least direct gap lies at the zone-boundary point k = (0, 1, 0). Here k is in the reciprocal axes of the conventional cell."], "on_the_method": {"known_error": "On compounds with a large volume per atom in our tests, it missed measured formation enthalpies by 0.06 eV per atom and volumes by 1.7% on average. Its competing phases and elements may have used any of our builds. Put on one zero, their energies agreed within 0.13 meV per atom in nine of ten, but about one magnetic run in fifty ended in another state."}}, "run_times": {"relaxation_and_ground_state": ["The learned potential PET-MAD, first guess at the structure, which DFT may not use (12 atoms): 15 s on 4 vCPUs (Intel Xeon).", "r²SCAN+rVV10 single point (12 atoms, 3×3×3 k-mesh, spin-polarised): 31 s on 4 vCPUs (Intel Xeon).", "r²SCAN+rVV10 relaxation, 2 runs (12 atoms): 11 s (96 k-points, 2 steps) and 25 s (3×3×3 k-mesh, 9 steps) on 16 vCPUs (Intel Xeon).", "r²SCAN+rVV10 single point with band energies, 2 runs (12 atoms, 3×3×3 k-mesh): 8 s (bands at 37 k-points) and 11 s (bands at 80 k-points) on 16 vCPUs (Intel Xeon).", "Together these used 18 vCPU-minutes."]}}